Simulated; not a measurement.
{"formula": "FeNi2", "space_group": "Cmcm", "property": "electric field gradients and quadrupole couplings", "method": {"name": "r²SCAN", "program": "our DFT code", "known_error": "In our tests on 74 crystals, none a known magnet or with a U, 83 quadrupole couplings lay typically 10% from the measured ones, but small ones can be far off, and in four salts with nearly degenerate d orbitals Fe's Mössbauer splittings were mostly 1.6 to 3 times too large."}, "notes": ["The gradients are for atoms at rest. Vzz is the tensor's principal value of largest size. A coupling is the size of eQVzz/h, for the isotope's tabulated quadrupole moment Q (Stone, IAEA, INDC(NDS)-0833, 2021). A site's number counts its element's sites in the structure's order.", "The gradients are those of the magnetic state, whose order, uneven filling of the orbitals or slight distortion can give a site a gradient or an asymmetry that the structure's symmetry forbids. Where it makes a site's atoms differ, the largest is given. An NQR line leaves out the hyperfine field of that order, which would split it.", "The remaining notes are on the crystal's structure and ground state.", "r²SCAN puts the magnetic metals Cr, Fe and Co too low in energy beside many of their compounds, so one that has been made can seem unstable, most of all where that element is among its competing phases.", "r²SCAN can give a metal moments that are too large, or that the real one lacks, and can choose the wrong order."], "caution": "Some of these results are doubtful; see the notes after them.", "values": {"sites": {"Fe": {"Vzz_1e21_V_per_m2": 1.0, "asymmetry": 0.34}, "Ni1": {"Vzz_1e21_V_per_m2": 1.04, "asymmetry": 0.65, "Vzz_axis": "along c", "isotope": "61Ni", "quadrupole_coupling_size_MHz": 4.06, "highest_NQR_line_MHz": 2.17}, "Ni2": {"Vzz_1e21_V_per_m2": 1.58, "asymmetry": 0.8, "Vzz_axis": "along b", "isotope": "61Ni", "quadrupole_coupling_size_MHz": 6.21, "highest_NQR_line_MHz": 3.42}}}, "structure": {"cell": {"a": 2.469, "b": 13.217, "c": 4.047}, "sites": [["Fe", "4c", 0, 0.2142, 0.25], ["Ni", "4c", 0, 0.5519, 0.25], ["Ni", "4c", 0, 0.8879, 0.25]], "relaxed_in": "r²SCAN", "starting_structure": "a calculated one from the Alexandria database"}, "ground_state": {"method": "r²SCAN", "program": "our DFT code", "energy_above_hull_meV_per_atom": 137, "magnetic_order": "ferromagnetic"}, "notes_on_the_results": {"notes": ["By Löwdin's projections, Ni1's d orbitals hold 8.82 electrons, and dxy + dx²−y² − (dxz + dyz)/2 − dz² is +0.04, with z along the axis of Vzz; Ni2's d orbitals hold 8.80 electrons, and dxy + dx²−y² − (dxz + dyz)/2 − dz² is +0.04, with z along the axis of Vzz. These counts move charge from anions to cations, so they compare only between sites with like neighbours, and to about 0.03 electron. A positive imbalance makes Vzz more positive, but uneven p orbitals, which aren't counted, often outweigh it.", "The gradient at Ni1 and Ni2 is less sure than the known error says. In our repeats of gradients over 0.3 × 10²¹ V/m² that passed our other checks, our DFT code's and VASP's sizes differed by over a quarter at 17 of 48 sites of Ni and 12 of 44 of Ir, against 4% of all others.", "At Fe, a coarser mesh of k-points may change the gradient by up to a quarter, or by 0.04 × 10²¹ V/m² where it is small.", "Where the asymmetry is near 1, Vzz's sign and axis say little.", "The remaining notes are on the crystal's structure and ground state.", "Another structure of this formula, one from Alexandria in space group I4_1/amd, lies 122 meV per atom below the crystal."]}, "run_times": {"this_property": ["Our DFT code, r²SCAN single point with electric field gradients, 2 runs (6 atoms, spin-polarised): 56 s (2,880 k-points) and 2.2 min (6,500 k-points) on 16 vCPUs (Intel Xeon).", "Our DFT code, r²SCAN single point (6 atoms, 1,280 k-points, spin-polarised): 2.8 min on 4 vCPUs (Intel Xeon).", "Together these used 62 vCPU-minutes."]}}